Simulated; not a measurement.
{"formula": "C12H12N2O2S2", "space_group": "P2_1/c", "property": "refractive index and optical absorption", "method": {"name": "r²SCAN+rVV10 by independent particles, moved to HSE06's gap, without excitons, local fields, phonons or spin–orbit coupling", "program": "dft", "known_error": "In our tests on three crystals of molecules or rare-gas atoms the refractive index was 6 to 9% too high, partly because their relaxed cells are denser than the measured ones."}, "notes": ["Local fields, which are strong in a molecule or a molecular ion, would lower the index most along its bonds, and can halve the birefringence, though they hardly changed a carbonate's.", "The onsets rest on HSE06's gap, which is too narrow in such crystals, and leave out excitons, which lower a real edge and so take back much of that error, or reverse it. In our two tests, that gap lay 0.3 and 0.4 eV above the measured edge of absorption.", "Coordinates of k are in the reciprocal axes of the conventional cell.", "The remaining notes are on the crystal's structure and ground state.", "In a crystal of molecules, the gap in r²SCAN+rVV10 was typically 35 to 45% narrower than by G₀W₀ in our tests."], "structure": {"cell": {"a": 8.04, "b": 6.912, "c": 10.622, "beta": 91.51}, "sites": [["C", "4e", 0.0423, 0.0918, 0.478], ["C", "4e", 0.2, 0.0274, 0.9276], ["C", "4e", 0.2278, 0.0965, 0.049], ["C", "4e", 0.2723, 0.6449, 0.391], ["C", "4e", 0.3736, 0.7452, 0.4766], ["C", "4e", 0.3989, 0.6743, 0.597], ["H", "4e", 0.0506, 0.6973, 0.0542], ["H", "4e", 0.1286, 0.0623, 0.4023], ["H", "4e", 0.1245, 0.11, 0.8616], ["H", "4e", 0.2503, 0.6997, 0.2968], ["H", "4e", 0.4339, 0.6221, 0.9488], ["H", "4e", 0.477, 0.7423, 0.669], ["O", "4e", 0.344, 0.0599, 0.2465], ["N", "4e", 0.3244, 0.5073, 0.6331], ["S", "4e", 0.1566, 0.1892, 0.6134]], "relaxed_in": "r²SCAN+rVV10", "starting_structure": "a measured one from the Crystallography Open Database"}, "values": {"refractive_index_at_long_wavelengths": 1.91, "electronic_permittivity": 3.64, "refractive_index_at_589_nm": 1.99, "refractive_index_at_589_nm_by_polarisation": {"at 16° from a": 1.75, "along b": 2.04, "at 18° from c": 2.15}, "birefringence_at_long_wavelengths": 0.34, "birefringence_at_589_nm": 0.399, "abbe_number": 15, "onset_of_direct_absorption_at_1_per_μm_eV": 3.85, "onset_above_band_gap_eV": 0.02, "onset_of_direct_absorption_at_10_per_μm_eV": 3.9, "direct_absorption_at_589_nm_per_μm": 0, "efficiency_of_an_ideal_solar_cell_0.5_μm_thick_by_direct_absorption_percent": 0.2}, "ground_state": {"method": "r²SCAN+rVV10", "program": "dft", "energy_above_hull_meV_per_atom": 327, "magnetic_order": "none"}, "notes_on_the_results": {"notes": ["Every transition is moved up by 0.77 eV, which makes the least direct gap 3.83 eV, as in HSE06. That is also its band gap.", "The transition across r²SCAN+rVV10's least direct gap, at the zone-boundary point k = (0.5, 0, 0), is weak: its Kane energy 2|p|²/m is 0.11 eV, as a mean over polarisations. The first transition at that point whose mean Kane energy is 1 eV or more lies 0.10 eV higher. But absorption is strong just above that gap, so the transition across the least direct gap doesn't describe the edge.", "Some polarisation reaches 1 per μm at 3.83 eV, and at 3.95 eV all of them do, a spread of 0.12 eV. The first polarisation lies along b and the last at 31° from a, 90° apart.", "Up to 11 eV, the mean ε₂, smoothed by 0.1 eV, has 8 peaks, of which the lowest in energy and the most prominent are 3.5 at 4.1 eV, 6.3 at 4.9 eV, 1.8 at 6.4 eV and 2.3 at 8.7 eV.", "The remaining notes are on the crystal's structure and ground state.", "Its volume ends 5% smaller than in the measured structure from which it began. The calculation leaves out thermal and zero-point expansion."]}, "run_times": {"this_property": ["HSE06 single point with band energies (60 atoms, 12 k-points, bands at 6 k-points): 31 s on 16 vCPUs (Intel Xeon).", "r²SCAN+rVV10 single point with independent-particle optics (60 atoms, 36 k-points, 18-point k-mesh for the optics, 238 bands, k·p interpolation between the k-points): 29 s on 16 vCPUs (Intel Xeon).", "r²SCAN+rVV10 single point with independent-particle optics (60 atoms, 36 k-points, 1 k-point for the optics, 84 empty bands): 32 s on 16 vCPUs (Intel Xeon).", "Together these used 25 vCPU-minutes."]}}